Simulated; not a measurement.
{"what": "the O 1s and Si 2p XPS lines at a defect", "defect": "interstitial H", "place": "5.3 Å into the amorphous SiO₂ from interface 1, Si(001) under SiO₂", "stack": "SiO₂ on Si(001) (model 2)", "series": ["XPS lines: interstitial H in a stack of SiO₂ on Si(001) (model 2), by its depth at interface 2, Si(001) under SiO₂"], "model": "The clean cell has 257 atoms and is 12.2 × 12.2 Å in the plane. It repeats 18 Å of Si and 12 Å of amorphous SiO₂, with no vacuum. In the plane the Si has r²SCAN's lattice constant (a = 5.444 Å). The film is one small, fully bonded network of about 2.2 g/cm³, which stands in for the glass. The channel's atoms with one, two and three bonds to O number 5, 4 and 3 at interface 1, and 3, 4 and 5 at interface 2. The cell is one of 48 networks that were annealed by switching bonds under a model of springs, with six H atoms on chosen sorts of site. The learned potential PET-MAD relaxed the lowest, and r²SCAN chose among eight for a low energy, a clean gap, a small field in the channel and a usual density. The cell was aged until 47 anneals and pushes with PET-MAD proposed nothing that r²SCAN put 0.01 eV lower. r²SCAN then relaxed its atoms and its period. A real interface has many local structures, and this is only one.", "method": "XPS binding energies by ΔSCF in VASP 6.6.1, with plane waves to 420 eV and PAW potentials, in the screened hybrid HSE06, the meta-GGA r²SCAN and the GGA PBEsol, each self-consistent. A binding energy is the total energy with one core electron taken from one atom, less the ground state's, with the atoms held. The valence electrons relax about the hole. The hole is spherical and has no spin, and the other core electrons are frozen, so there are no multiplets, spin–orbit splittings, satellites or widths. The structures were relaxed beforehand in our DFT code's HSE06. The runs have the one k-point (¼, ¼, ¼). The electron leaves the cell, and the hole's periodic images are removed by this study's own solution of Komsa and Pasquarello's model, with the layers' calculated optical permittivities. That leaves a lone hole at its nearest interface, with the thick layer on each side going on for ever, and with any layer of under 8.5 Å between them as it is. No layer has free carriers. The defect has the lowest form that a search found near its site, from starts that were built by rule or proposed by learned potentials. It's named as it was built, and its bonds show what it became. Only a few of the added and near atoms have a hole. Most near ones were picked for a bond to an added atom or for the largest change of their potential in our DFT code, so they aren't typical. Each charge has the spin that a search for lower electronic states found in our DFT code, and keeps it with the hole. Of the charges that stayed at the defect, those given are up to three that HSE06 has lowest as the Fermi level crosses the gap of Si, with the one at its top, and the neutral one of a bare O vacancy. None under −4 was tried, and those over +4 only for some impurities and added protons. The defect's own images are removed by that model too, with static permittivities, and its cell is lined up with the clean stack at the far atoms. The PAW files are H, O and Si_GW. VASP's warning from BRMIX comes once, as a charged cell's run starts from neutral atoms' densities, and is harmless there. Where mixing didn't settle, a run went on by direct minimisation, and any error from FEXCP is that first try's.", "known_errors": "Against measurements, this study's HSE06 values (r²SCAN's at metals) were off on average by 0.32 eV (28.4%) in 55 shifts of atoms at interfaces or defects (with the right sign in 50 of the 51 of 0.3 eV or more), 0.33 eV (12.1%) in 16 shifts between layers (with the right sign in 16 of the 16 of 0.3 eV or more) and 0.42 eV (42% of a typical shift of 1 eV) in 38 lines counted from another element's or from a metal's Fermi level. Our marks are 25% with nine right signs in ten for each of the first two groups, and 0.5 eV for the third. By those, the first misses. Without GeO₂'s values, whose miss led us to change Ge's PAW file, the first group was 0.29 eV (26.6%) off, and the first misses. 49 more measured values have no calculated one. A measured peak's assignment to a bonding is itself often inferred, and some were measured on another shell, as Ga's and Ge's 3d. Of the shifts in the first two groups, O's 12 were 0.50 eV (32.1%) off; Si's 36 were 0.20 eV (10.8%) off. As a test of the frozen core, HSE06's shifts between gas molecules were set against all-electron ΔSCF in PySCF: O 1s was, on average over 15 shifts, 0.02 eV (1%) off; Si 2p was, on average over 5 shifts, 0.26 eV (12%) too large. In r²SCAN, a cell of twice the area moved six shifts in three clean stacks by up to 0.04 eV (4% of a shift of 1 eV), and a 4 × 4 mesh of k-points by up to 0.01. A shift between two layers includes this model's interface dipole. Its error can only be judged from the band offsets, which have the functional's own error too. In our DFT code's HSE06 its barrier for holes from Si into amorphous SiO₂, as a mean over its interfaces, is 0.73 eV (16%) under the median of 4 laboratories' measurements. Over this study's defects the size checks average 0.02, 0.03 and 0.07 eV at charges 0, ±1 and ±2 (about 9, 3 and 6% of the initial-state changes), though far-reaching forms have none. At ±3 and ±4, where few have one, the correction for the defect's images averages 0.4 eV (25%). No higher charge has one, so those are the least sure. ", "notes": ["A hole and its periodic images can pull an empty level under the filled ones, and the lowest state then has electrons in that level, which sudden photoemission need not put there. Where that happened or was likely, or the run didn't settle, the value is instead that of the state which direct minimisation reaches from the ground state's orbitals, with no empty bands, of which VASP warns. That is so in r²SCAN and PBEsol for O222 in charge +1."], "conventions": "A shift is positive where the binding energy is higher, and counts from a layer's mean line in the clean stack: O 1s from that of the amorphous SiO₂ and Si 2p from that of the Si. A mean line is that of the layer's regular inner atoms, with their mean initial state and the mean screening of up to three of them. A shift's initial-state part is that of the core's Kohn–Sham level in the ground state, and its final-state part is the rest, which comes from how the hole is screened. Each binding energy is calculated as a difference from the same line in a gas, and put on an absolute scale by the measured O 1s at 539.9 eV in H₂O (as given in Huang, J. Chem. Theory Comput., 20, 7990, 2024) and Si 2p at 107.3 eV in SiH₄ (as given in Ozaki, arXiv:1607.05544, 2016). A shift uses no measured value. The valence edge of Si is its bulk's, at the layer's middle in the clean stack, in each functional's own bands, and a crystal's includes spin–orbit coupling. Its distance from this cell's last filled level is our DFT code's, with r²SCAN's for PBEsol. A measurement from the Fermi level is higher by that level's height over the edge. An IAO charge is an atom's charge in our DFT code's intrinsic atomic orbitals, in HSE06, without the hole. Atoms keep their numbers in the clean stack. A depth counts from the plane that divides two layers, which an interface's own atoms can lie on either side of. Both interfaces are Si(001) under SiO₂. Added atoms follow the last. A change is an atom's binding energy with the defect, less its own in the clean stack. Places in Å count from the defect's centre, with z across the layers. A size check is what a cell of twice the area, relaxed again, would add to a line's initial-state part, going by the potential at that atom in our DFT code's HSE06. The values don't include it.", "mean_lines_of_the_clean_stack": [{"line": "Si 2p", "layer": "Si", "inner_atoms": 90, "of_which_a_hole_counts_in_the_mean": 1, "shift_eV": "the zero", "Si 2p binding energy from the valence edge of Si, eV": {"HSE06": 99.14, "r²SCAN": 99.29, "PBEsol": 99.61}, "standard_deviation_of_their_initial_state_shifts_in_PBEsol_eV": 0.09, "slope_of_the_layer's_initial_state_shifts_along_z_in_PBEsol_eV_per_nm": -0.01, "part of the line that is screening by the other layers, in the continuum model, eV": 0.02}, {"line": "Si 2p", "layer": "amorphous SiO₂", "inner_atoms": 15, "of_which_a_hole_counts_in_the_mean": 3, "shift_eV": {"HSE06": 4.08, "r²SCAN": 4.19, "PBEsol": 3.8}, "Si 2p binding energy from the valence edge of Si, eV": {"HSE06": 103.22, "r²SCAN": 103.48, "PBEsol": 103.42}, "standard_deviation_of_their_initial_state_shifts_in_PBEsol_eV": 0.16, "slope_of_the_layer's_initial_state_shifts_along_z_in_PBEsol_eV_per_nm": 0.08, "part of the line that is screening by the other layers, in the continuum model, eV": -0.25}, {"line": "O 1s", "layer": "amorphous SiO₂", "inner_atoms": 32, "of_which_a_hole_counts_in_the_mean": 3, "shift_eV": "the zero", "O 1s binding energy from the valence edge of Si, eV": {"HSE06": 532.24, "r²SCAN": 532.57, "PBEsol": 532.74}, "standard_deviation_of_their_initial_state_shifts_in_PBEsol_eV": 0.11, "slope_of_the_layer's_initial_state_shifts_along_z_in_PBEsol_eV_per_nm": 0.08, "part of the line that is screening by the other layers, in the continuum model, eV": -0.23}], "the_same_atoms_in_the_clean_stack": [{"atom": "O222", "place": "4.8 Å into the amorphous SiO₂ from interface 1", "bonds_angstrom": {"Si171": 1.622, "Si170": 1.627}, "bond_angles_degrees": [130], "iao_charge": -0.92, "O 1s shift, eV": {"HSE06": -0.04, "r²SCAN": -0.06, "PBEsol": -0.04}, "parts_of_PBEsol's_shift_eV": {"initial_state": -0.03, "final_state": -0.01}}, {"atom": "Si174", "place": "2.3 Å into the amorphous SiO₂ from interface 2", "bonds_angstrom": {"O177": 1.619, "O193": 1.624, "O185": 1.632, "O217": 1.645}, "iao_charge": 1.84, "Si 2p shift, eV": {"HSE06": 4.4, "r²SCAN": 4.5, "PBEsol": 4.08}, "parts_of_PBEsol's_shift_eV": {"initial_state": 1.97, "final_state": 2.11}}, {"atom": "O217", "place": "2.4 Å into the amorphous SiO₂ from interface 2", "bonds_angstrom": {"Si125": 1.636, "Si174": 1.645}, "bond_angles_degrees": [163], "iao_charge": -0.9, "O 1s shift, eV": {"HSE06": 0.12, "r²SCAN": 0.12, "PBEsol": 0.1}, "parts_of_PBEsol's_shift_eV": {"initial_state": 0.45, "final_state": -0.35}}], "with_the_defect": [{"charge": "+1", "net_spin_moment_mu_B": 0, "Fermi levels at which our DFT code's HSE06 has it lowest of the charges that stayed at the defect, in eV over the valence edge of Si where that layer comes nearest, in a gap of 1.13 eV": [0.0, 0.91], "place": "5.4 Å into the amorphous SiO₂ from interface 1", "new_bonds_angstrom": {"O222–H258": 0.98}, "atoms_with_a_hole": [{"atom": "O222", "which": "bonded to the added H", "place": "4.8 Å into the amorphous SiO₂ from interface 1", "bonds_angstrom": {"H258": 0.977, "Si171": 1.766, "Si170": 1.776}, "bond_angles_degrees": [112, 119, 127], "iao_charge": -0.75, "O 1s shift, eV": {"HSE06": 3.98, "r²SCAN": 3.97, "PBEsol": 3.78}, "parts_of_PBEsol's_shift_eV": {"initial_state": 3.61, "final_state": 0.17}, "change_eV": {"HSE06": 4.03, "r²SCAN": 4.03, "PBEsol": 3.82}, "parts_of_PBEsol's_change_eV": {"initial_state": 3.64, "final_state": 0.18}, "size_check_eV": 0.0}, {"atom": "Si174", "which": "3.9 Å from the defect's centre", "place": "2.3 Å into the amorphous SiO₂ from interface 2", "bonds_angstrom": {"O193": 1.621, "O185": 1.621, "O177": 1.633, "O217": 1.645}, "iao_charge": 1.84, "Si 2p shift, eV": {"HSE06": 5.03, "r²SCAN": 5.12, "PBEsol": 4.66}, "parts_of_PBEsol's_shift_eV": {"initial_state": 2.58, "final_state": 2.08}, "change_eV": {"HSE06": 0.63, "r²SCAN": 0.62, "PBEsol": 0.59}, "parts_of_PBEsol's_change_eV": {"initial_state": 0.61, "final_state": -0.02}, "size_check_eV": -0.02}, {"atom": "O217", "which": "3.8 Å from the defect's centre", "place": "2.4 Å into the amorphous SiO₂ from interface 2", "bonds_angstrom": {"Si125": 1.637, "Si174": 1.645}, "bond_angles_degrees": [163], "iao_charge": -0.91, "O 1s shift, eV": {"HSE06": 0.75, "r²SCAN": 0.74, "PBEsol": 0.7}, "parts_of_PBEsol's_shift_eV": {"initial_state": 1.05, "final_state": -0.35}, "change_eV": {"HSE06": 0.63, "r²SCAN": 0.63, "PBEsol": 0.59}, "parts_of_PBEsol's_change_eV": {"initial_state": 0.61, "final_state": -0.02}, "size_check_eV": -0.01}], "near_atoms_angstrom": {"H258": [0.0, 0.0, 0.0], "O222": [-0.38, 0.61, -0.67], "O198": [0.51, -2.04, -0.06], "Si170": [-0.5, -0.14, -2.27], "Si171": [-0.5, 2.33, -0.28], "O239": [0.47, 2.49, 0.98], "O177": [0.73, -1.26, 2.36], "O207": [-0.99, -1.64, -2.06], "Si163": [-0.72, -2.71, -0.88], "Si3": [1.08, -2.51, 1.38], "O202": [0.95, -0.1, -2.92], "O218": [-1.95, -2.68, 0.13], "O236": [0.05, 2.93, -1.63], "O225": [-1.71, 0.71, -2.84], "O240": [-2.02, 2.74, -0.04], "O217": [-0.69, 0.57, 3.67], "Si174": [0.54, -0.51, 3.79]}, "PBEsol's initial-state changes of the near atoms' lines, with no hole, eV": {"O222 1s": 3.64, "O198 1s": 1.23, "Si170 2p": 1.61, "Si171 2p": 1.64, "O239 1s": 1.23, "O177 1s": 0.79, "O207 1s": 1.25, "Si163 2p": 1.02, "Si3 2p": 0.82, "O202 1s": 1.14, "O218 1s": 0.73, "O236 1s": 1.2, "O225 1s": 1.18, "O240 1s": 1.15, "O217 1s": 0.61, "Si174 2p": 0.61}}, {"charge": "−1", "net_spin_moment_mu_B": 0, "Fermi levels at which our DFT code's HSE06 has it lowest of the charges that stayed at the defect, in eV over the valence edge of Si where that layer comes nearest, in a gap of 1.13 eV": [0.91, 1.13], "place": "3.8 Å into the amorphous SiO₂ from interface 2", "new_bonds_angstrom": {"Si174–H258": 1.48}, "atoms_with_a_hole": [{"atom": "O222", "which": "3.2 Å from the defect's centre", "place": "4.8 Å into the amorphous SiO₂ from interface 1", "bonds_angstrom": {"Si170": 1.619, "Si171": 1.621}, "bond_angles_degrees": [132], "iao_charge": -0.92, "O 1s shift, eV": {"HSE06": -0.55, "r²SCAN": -0.56, "PBEsol": -0.51}, "parts_of_PBEsol's_shift_eV": {"initial_state": -0.5, "final_state": -0.01}, "change_eV": {"HSE06": -0.51, "r²SCAN": -0.51, "PBEsol": -0.47}, "parts_of_PBEsol's_change_eV": {"initial_state": -0.47, "final_state": 0.0}, "size_check_eV": 0.03}, {"atom": "Si174", "which": "bonded to the added H", "place": "2.6 Å into the amorphous SiO₂ from interface 2", "bonds_angstrom": {"H258": 1.482, "O193": 1.685, "O185": 1.693, "O177": 1.792, "O217": 1.813}, "iao_charge": 1.52, "Si 2p shift, eV": {"HSE06": 2.27, "r²SCAN": 2.41, "PBEsol": 2.09}, "parts_of_PBEsol's_shift_eV": {"initial_state": 0.17, "final_state": 1.92}, "change_eV": {"HSE06": -2.13, "r²SCAN": -2.09, "PBEsol": -1.98}, "parts_of_PBEsol's_change_eV": {"initial_state": -1.8, "final_state": -0.18}, "size_check_eV": 0.05}, {"atom": "O217", "which": "2.2 Å from the defect's centre", "place": "2.1 Å into the amorphous SiO₂ from interface 2", "bonds_angstrom": {"Si125": 1.571, "Si174": 1.813}, "bond_angles_degrees": [158], "iao_charge": -0.93, "O 1s shift, eV": {"HSE06": -2.61, "r²SCAN": -2.57, "PBEsol": -2.43}, "parts_of_PBEsol's_shift_eV": {"initial_state": -1.81, "final_state": -0.62}, "change_eV": {"HSE06": -2.73, "r²SCAN": -2.69, "PBEsol": -2.53}, "parts_of_PBEsol's_change_eV": {"initial_state": -2.26, "final_state": -0.27}, "size_check_eV": 0.02}], "near_atoms_angstrom": {"H258": [0.0, 0.0, 0.0], "Si174": [0.86, 0.05, 1.2], "O217": [-0.28, 1.35, 1.74], "O177": [1.91, -1.14, 0.36], "O185": [0.6, -1.0, 2.51], "O193": [2.18, 1.01, 1.63], "O198": [1.12, -1.54, -2.21], "Si3": [1.84, -2.12, -0.88], "O218": [-1.43, -1.98, -1.98], "O222": [0.03, 1.35, -2.92], "Si125": [-1.22, 2.6, 1.61], "O253": [-1.98, 2.88, 0.21], "O239": [0.89, 3.25, -1.28], "Si163": [-0.19, -2.02, -2.99], "O248": [-3.14, -1.85, 0.01], "O184": [1.06, -3.53, -0.57], "Si171": [-0.08, 2.92, -2.53]}, "PBEsol's initial-state changes of the near atoms' lines, with no hole, eV": {"Si174 2p": -1.8, "O217 1s": -2.26, "O177 1s": -2.07, "O185 1s": -1.27, "O193 1s": -1.42, "O198 1s": -0.65, "Si3 2p": -1.28, "O218 1s": -0.51, "O222 1s": -0.47, "Si125 2p": -1.37, "O253 1s": -0.76, "O239 1s": -0.55, "Si163 2p": -0.48, "O248 1s": -0.45, "O184 1s": -0.87, "Si171 2p": -0.47}}], "agreement_of_the_functionals_on_the_changes": {"margin": 0.1, "all methods": {"on_each_atom's_sign": {"agree": 6, "disagree": 0}, "on_each_pair's_order": {"agree": 14, "disagree": 0, "too_close_to_tell": 1}}, "r²SCAN against HSE06": {"on_each_atom's_sign": {"agree": 6, "disagree": 0}, "on_each_pair's_order": {"agree": 14, "disagree": 0, "too_close_to_tell": 1}, "mean_difference": 0.0117, "mean_absolute_difference_as_percent_of_the_mean_size": 0.8, "mean_absolute_difference_in_changes_between_atoms_as_percent_of_their_mean_size": 0.9}, "PBEsol against HSE06": {"on_each_atom's_sign": {"agree": 6, "disagree": 0}, "on_each_pair's_order": {"agree": 14, "disagree": 0, "too_close_to_tell": 1}, "mean_difference": 0.0167, "mean_absolute_difference_as_percent_of_the_mean_size": 6.4, "mean_absolute_difference_in_changes_between_atoms_as_percent_of_their_mean_size": 6.2}}, "median minutes for one hole on 32 CPUs, with each functional starting from the last one's orbitals": {"PBEsol": 3.9, "r²SCAN": 4.5, "HSE06": 19.1}, "run_times": ["single points of the ground state in VASP, in PBEsol, then r²SCAN, then HSE06, 3 runs (257 to 258 atoms): 2,164 to 2,664 s each on 32 vCPUs (AMD EPYC).", "single points with a core hole in VASP, in PBEsol, then r²SCAN, then HSE06, 16 runs (257 to 258 atoms): 1,223 to 2,345 s each on 32 vCPUs (AMD EPYC, Intel Xeon).", "single points with a core hole and no empty bands in VASP, from PBEsol's ground state, in PBEsol, then r²SCAN (258 atoms): 473 s on 32 vCPUs (AMD EPYC)."]}